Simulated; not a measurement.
{"formula": "AgPu2S4", "space_group": "Fd-3m", "property": "band gap", "method": {"name": "HSE06, without phonons or spin–orbit coupling", "program": "The DFT code, with its own PAW data", "known_error": "We have no test on such magnets, and in our tests on four magnetic dioxides of actinides HSE06 missed the measured gap by 0.3 eV on average."}, "notes": ["HSE06 with spin–orbit coupling isn't set up here for magnets.", "Spin–orbit coupling, which is left out, splits a partly filled f shell, and may change this gap markedly.", "The remaining notes are on the crystal's structure and ground state.", "A partly filled 5f shell has several states in r²SCAN, and a calculation can end in one that is up to 0.1 eV per atom above the lowest, with another gap and another ranking of the magnetic orders.", "r²SCAN puts the filled 5f levels of plutonium too high and the empty ones too low, which can close a gap, and then makes its magnetic order unreliable.", "r²SCAN+rVV10 can give a metal moments that are too large, or that the real one lacks, and can choose the wrong order."], "caution": "The crystal's structure or ground state is in some doubt; see the notes after the results.", "structure": {"origin_choice": 2, "cell": {"a": 11.302}, "sites": [["Ag", "8a", 0.125, 0.125, 0.125], ["Pu", "16d", 0.5, 0.5, 0.5], ["S", "32e", 0.2584, 0.2584, 0.2584]], "relaxed_in": "r²SCAN+rVV10", "starting_structure": "a calculated one from the Alexandria database"}, "values": {"band_gap_eV": 0.34, "gap_type": null, "least_direct_gap_eV": null, "band_gap_with_spin_orbit_eV": null}, "ground_state": {"method": "r²SCAN+rVV10", "program": "dft", "energy_above_hull_meV_per_atom": 71, "band_gap_eV": 0.0, "band_gap_with_spin_orbit_eV": 0.0, "magnetic_order": "ferromagnetic"}, "notes_on_the_results": {"notes": ["By itself the majority spin has a gap of 0.34 eV, and the minority spin one of 3.10.", "The band edges were sought over the whole zone, but the least direct gap wasn't.", "HSE06's state is the lowest that the DFT code found in a search among other orbitals, spin states and valences, in the ground state's cell and magnetic order.", "It lies 11 meV per atom below the state that HSE06 reaches without a search, which has no gap.", "Atoms of Pu whose moments are alike in size in r²SCAN+rVV10, at about 4.38 μB, have from 4.30 to 4.76 μB in it.", "Its electrons have less symmetry than the structure, which wasn't relaxed in that state.", "A distortion would probably widen the gap.", "The search can miss a lower state, and doesn't try orders of the charges or orbitals that need a larger cell.", "The gap is from a k-mesh of 75 points, and changes by under 1% on one of 196.", "The remaining notes are on the crystal's structure and ground state.", "The ground state's moments on plutonium are the spins alone, without the orbital moments that spin–orbit coupling brings. The real moments on plutonium, and their order, may be quite different, or they may vanish."]}, "run_times": {"this_property": ["HSE06 single point (14 atoms, 75 k-points, spin-polarised): 2.5 min on 16 vCPUs (Intel Xeon).", "HSE06 search for a lower state of the electrons (14 atoms, 75 k-points, spin-polarised): 48 min on 16 vCPUs (Intel Xeon).", "HSE06 single point with a search for the band edges (14 atoms, 75 k-points, spin-polarised): 2.4 min on 16 vCPUs (Intel Xeon).", "HSE06 single point with a search for the band edges, on a denser k-mesh (14 atoms, 196 k-points, spin-polarised): 7.0 min on 16 vCPUs (Intel Xeon).", "Together these used 16 vCPU-hours."]}}